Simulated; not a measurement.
{"material": "HfO2 with Ba on 3.12% of the cation sites and compensating vacancies on 1.56% of the O sites, stress-free", "series": ["Fluorite oxides with 1 Ba on cation sites and 1 anion vacancy, in a cell of 32 formula units, stress-free: the host changes", "HfO2 with 1 X on cation sites and 1 anion vacancy, in a cell of 32 formula units, stress-free: the element X changes", "HfO2 with n Ba on cation sites and n anion vacancies, in a cell of 32 formula units, stress-free: the number n changes"], "method": "Plane-wave PAW DFT in our DFT code, with static nuclei, in a neutral periodic cell of 32 formula units, Hf31BaO63. Structures were searched with the learned potential PET-MAD, which also proposed the steps, and relaxed on r²SCAN+rVV10's forces at the k-point (¼, ¼, ¼). Values in r²SCAN, PBEsol and LDA are each relaxed again in that functional, on its own lattice, and HSE06's are single points on the r²SCAN+rVV10 structures. Energies, gaps and charges are taken on four k-points that include Γ, after a search for lower electronic states, which also tries spin in the main method, and in the others if the gap is narrow. A gap is between the last filled and the first empty level there, a defect's included. The smooth cutoff is centred at 570 eV, or 510 eV in HSE06. The cell's edges are free and its angles held, but for the monoclinic phase's own. The polar phase's long axis is a, its polar and spacer layers alternate along b, and its polar axis is c. Space groups are those of the pure oxides. Each phase was tested for a plateau by relaxing its atoms further, towards 0.001 eV/Å, and then its cell if they moved, and any fall of over 0.5 meV per formula unit was kept. The cations are in one fixed quasi-random arrangement. Coordinations are Hoppe's effective ones, with their weighted bond lengths. PET-MAD tried each compensating vacancy or guest anion on each site in turn, separately in each stress-free phase. The search for the tetragonal phase leans against forms in which Hf and Zr lose their eighth bond, and of two searches for a sevenfold phase, one that keeps it whole is preferred to one that half collapses. Two cells' levels are lined up by the mean electrostatic potential at their O atoms. There is no vibrational, surface or interface energy.", "known_errors": ["The checks against measurements give mean differences, for r²SCAN+rVV10 unless another method is named. Our marks were set beforehand. A value's is in brackets, and changes between compositions or stresses have to be within 50% of their size, with 80% going the right way.", "The polar phase's lattice constants, against measured ones of HfO2 with Ce, Y or Zr and of ZrO2: 0.6% off on 16 values (mark 1%). This met our marks.", "The HSE06 gap, against a film of Hf0.5Zr0.5O2: 6% too high on 1 value (mark 10%). This met our marks.", "The tetragonal phase's energy over the monoclinic's at 0 K, against the heats of that change in hot HfO2 and ZrO2: 28% too high on 2 values (mark 30%); the change is 98% off. This missed our marks.", "Whether the dopants with which one lab found a high remanent polarisation (Y, La, Sr, Ba, Nd, Sm and Er) favour polar over monoclinic HfO2, at 6.25%, more than those with a low one (Al, Ga, In, Mg, Co and Ni): 42 of 42 pairs go the right way. This met our marks. The order within either group wasn't tested.", "Which way HfO2's phases move with more Y, Sr, Ba, Mg or Ce, against experiment: 5 of 6 go the right way. This met our marks. The wrong one is Mg's.", "Other dopants weren't checked, nor the effects of vacancies or strain.", "VASP's r²SCAN+rVV10 differs by 6% on 23 energies (of 36 meV per formula unit on average).", "In undoped crystals, on 33 energies (of 47 meV per formula unit on average), the differences from the RPA are 6% for r²SCAN+rVV10, 33% for r²SCAN, 13% for PBEsol, 35% for LDA and 50% for HSE06.", "A doped cell's stress-free phases are searched twice, the second time harder. So a lower form may remain.", "Another quasi-random arrangement of the dopants changed 84 energies between phases by 24% on average, and 28 meV per formula unit at most."], "doubts": ["Some of these results are doubtful; see the notes after them."], "energy_over_the_polar_phase_meV_per_formula_unit": {"monoclinic (P2₁/c)": {"r²SCAN+rVV10": -28.9, "r²SCAN": -45.0, "PBEsol": -44.2, "LDA": -33.2, "HSE06": -52.6, "methods_agree_on_the_sign": "yes"}, "antipolar orthorhombic (Pbca)": {"r²SCAN+rVV10": -19.9, "r²SCAN": -17.4, "PBEsol": -17.1, "LDA": -17.9, "HSE06": -15.7, "methods_agree_on_the_sign": "yes"}, "tetragonal (P4₂/nmc)": {"r²SCAN+rVV10": 56.7, "r²SCAN": 58.3, "PBEsol": 49.7, "LDA": 43.8, "HSE06": 51.2, "methods_agree_on_the_sign": "yes"}, "non-polar orthorhombic (Pbcn)": {"r²SCAN+rVV10": 73.1, "r²SCAN": 30.0, "PBEsol": 69.0, "HSE06": 8.4, "methods_agree_on_the_sign": "yes among these, but there is no value in LDA"}}, "lowest_of_these": {"r²SCAN+rVV10": "monoclinic", "r²SCAN": "monoclinic", "PBEsol": "monoclinic", "LDA": "monoclinic", "HSE06": "monoclinic"}, "changes": {"from": "HfO2, stress-free", "the monoclinic (P2₁/c) phase's energy over the polar phase's, in meV per formula unit": {"r²SCAN+rVV10": 15.3, "r²SCAN": 16.7, "PBEsol": 16.6, "LDA": 16.4, "HSE06": 16.7, "methods_agree_on_the_sign": "yes"}, "the antipolar orthorhombic (Pbca) phase's energy over the polar phase's, in meV per formula unit": {"r²SCAN+rVV10": -0.1, "r²SCAN": -1.4, "PBEsol": -0.4, "LDA": 0.7, "HSE06": -2.3, "methods_agree_on_the_sign": "too close to tell"}, "the tetragonal (P4₂/nmc) phase's energy over the polar phase's, in meV per formula unit": {"r²SCAN+rVV10": -24.6, "r²SCAN": -24.4, "PBEsol": -25.6, "LDA": -24.5, "HSE06": -26.0, "methods_agree_on_the_sign": "yes"}, "the non-polar orthorhombic (Pbcn) phase's energy over the polar phase's, in meV per formula unit": {"r²SCAN+rVV10": 7.2, "r²SCAN": 9.6, "PBEsol": 6.4, "HSE06": 12.5, "methods_agree_on_the_sign": "yes among these, but there is no value in LDA"}, "the polar phase's gap, in eV": {"r²SCAN+rVV10": -0.49, "r²SCAN": -0.46, "PBEsol": -0.45, "LDA": -0.47, "HSE06": -0.56, "methods_agree_on_the_sign": "yes"}, "the polar phase's last filled and first empty levels, in eV": {"HSE06": [0.07, -0.49]}}, "phases": {"polar orthorhombic (Pca2₁)": {"search": "PET-MAD relaxed 91 starts, of which 89 kept this phase, and r²SCAN+rVV10 refined 2.", "r²SCAN+rVV10": {"a_b_c_A": [5.253, 5.019, 5.071], "volume_per_cation_site_A3": 33.42, "by_element": {"Ba": {"coordination": 6.9, "bond_A": 2.589, "bader_charge_e": 1.52}, "Hf": {"coordination": 6.7, "bond_A": 2.129, "bader_charge_e": 2.73}, "O": {"coordination": 3.3, "bond_A": 2.129, "bader_charge_e": -1.36}}, "mean_anion_shifts_from_fluorite_A": {"tetragonal_along_a": 0.351, "polar_along_c": 0.289, "antipolar_along_c": 0.29}, "rms_shift_from_the_pure_phase_A": 0.13}, "r²SCAN": {"a_b_c_A": [5.269, 5.033, 5.088]}, "PBEsol": {"a_b_c_A": [5.249, 5.02, 5.069]}, "LDA": {"a_b_c_A": [5.202, 4.979, 5.023]}, "gap_eV": {"r²SCAN+rVV10": 4.49, "r²SCAN": 4.52, "PBEsol": 3.93, "LDA": 3.9, "HSE06": 5.58}, "lowest_sites_found": [{"what": "anion vacancy", "bonded_sites": ["Ba", "Hf", "Hf"], "nearest_dopant_A": 2.0}]}, "monoclinic (P2₁/c)": {"search": "PET-MAD relaxed 91 starts, of which 91 kept this phase, and r²SCAN+rVV10 refined 4.", "r²SCAN+rVV10": {"a_b_c_A": [5.265, 5.09, 5.212], "angles_deg": [90.0, 90.0, 99.0], "volume_per_cation_site_A3": 34.49, "by_element": {"Ba": {"coordination": 5.7, "bond_A": 2.538, "bader_charge_e": 1.53}, "Hf": {"coordination": 6.6, "bond_A": 2.124, "bader_charge_e": 2.72}, "O": {"coordination": 3.4, "bond_A": 2.126, "bader_charge_e": -1.36}}}, "r²SCAN": {"a_b_c_A": [5.3, 5.116, 5.212], "angles_deg": [90.0, 90.0, 99.2]}, "PBEsol": {"a_b_c_A": [5.279, 5.1, 5.202], "angles_deg": [90.0, 90.0, 99.4]}, "LDA": {"a_b_c_A": [5.22, 5.049, 5.168], "angles_deg": [90.0, 90.0, 99.3]}, "gap_eV": {"r²SCAN+rVV10": 4.57, "r²SCAN": 4.58, "PBEsol": 3.97, "LDA": 3.94, "HSE06": 5.66}, "last_filled_and_first_empty_levels'_shifts_from_the_polar_phase_eV": {"HSE06": [0.02, 0.1]}, "lowest_sites_found": [{"what": "anion vacancy", "bonded_sites": ["Ba", "Hf", "Hf"], "nearest_dopant_A": 2.1}]}, "antipolar orthorhombic (Pbca)": {"search": "PET-MAD relaxed 91 starts, of which 91 kept this phase, and r²SCAN+rVV10 refined 2.", "r²SCAN+rVV10": {"a_b_c_A": [5.245, 4.995, 5.081], "volume_per_cation_site_A3": 33.28, "by_element": {"Ba": {"coordination": 7.3, "bond_A": 2.612, "bader_charge_e": 1.53}, "Hf": {"coordination": 6.7, "bond_A": 2.13, "bader_charge_e": 2.73}, "O": {"coordination": 3.3, "bond_A": 2.129, "bader_charge_e": -1.36}}}, "r²SCAN": {"a_b_c_A": [5.256, 5.012, 5.096]}, "PBEsol": {"a_b_c_A": [5.242, 4.996, 5.079]}, "LDA": {"a_b_c_A": [5.198, 4.951, 5.032]}, "gap_eV": {"r²SCAN+rVV10": 4.69, "r²SCAN": 4.71, "PBEsol": 4.12, "LDA": 4.08, "HSE06": 5.84}, "last_filled_and_first_empty_levels'_shifts_from_the_polar_phase_eV": {"HSE06": [-0.09, 0.17]}, "lowest_sites_found": [{"what": "anion vacancy", "bonded_sites": ["Ba", "Hf", "Hf"], "nearest_dopant_A": 2.0}]}, "tetragonal (P4₂/nmc)": {"search": "PET-MAD relaxed 139 starts, of which 103 kept this phase, and r²SCAN+rVV10 refined 17.", "r²SCAN+rVV10": {"a_b_c_A": [5.103, 5.091, 5.128], "volume_per_cation_site_A3": 33.31, "by_element": {"Ba": {"coordination": 8.4, "bond_A": 2.626, "bader_charge_e": 1.54}, "Hf": {"coordination": 6.7, "bond_A": 2.137, "bader_charge_e": 2.73}, "O": {"coordination": 3.4, "bond_A": 2.141, "bader_charge_e": -1.37}}, "rms_shift_from_the_pure_phase_A": 0.36, "share_of_Hf_and_Zr_with_eight_bonds_of_those_that_vacancies_allow": 0.55}, "r²SCAN": {"a_b_c_A": [5.117, 5.104, 5.143]}, "PBEsol": {"a_b_c_A": [5.099, 5.088, 5.125]}, "LDA": {"a_b_c_A": [5.054, 5.044, 5.078]}, "gap_eV": {"r²SCAN+rVV10": 4.81, "r²SCAN": 4.83, "PBEsol": 4.27, "LDA": 4.26, "HSE06": 6.0}, "last_filled_and_first_empty_levels'_shifts_from_the_polar_phase_eV": {"HSE06": [-0.04, 0.38]}, "lowest_sites_found": [{"what": "anion vacancy", "bonded_sites": ["Ba", "Hf", "Hf", "Hf"], "nearest_dopant_A": 2.1}]}, "non-polar orthorhombic (Pbcn)": {"search": "PET-MAD relaxed 91 starts, of which 91 kept this phase, and r²SCAN+rVV10 refined 2.", "r²SCAN+rVV10": {"a_b_c_A": [5.693, 4.927, 5.216], "volume_per_cation_site_A3": 36.58, "by_element": {"Ba": {"coordination": 6.1, "bond_A": 2.582, "bader_charge_e": 1.55}, "Hf": {"coordination": 5.7, "bond_A": 2.078, "bader_charge_e": 2.73}, "O": {"coordination": 2.8, "bond_A": 2.079, "bader_charge_e": -1.37}}}, "r²SCAN": {"a_b_c_A": [5.738, 4.923, 5.241]}, "PBEsol": {"a_b_c_A": [5.7, 4.927, 5.215]}, "gap_eV": {"r²SCAN+rVV10": 4.57, "r²SCAN": 4.53, "PBEsol": 4.02, "HSE06": 5.62}, "last_filled_and_first_empty_levels'_shifts_from_the_polar_phase_eV": {"HSE06": [-0.27, -0.23]}, "lowest_sites_found": [{"what": "anion vacancy", "bonded_sites": ["Ba", "Hf", "Hf"], "nearest_dopant_A": 2.0}]}}, "r²SCAN+rVV10_structure_of_the_polar_phase": {"cell_A": [[10.506, 0.0, 0.0], [0.0, 10.038, 0.0], [0.0, 0.0, 10.141]], "fractional_positions": {"Ba": "0.9919 0.9663 0.9885", "Hf": "0.0199 0.0108 0.4984; 0.9868 0.2397 0.2449; 0.9861 0.2439 0.7508; 0.0176 0.5170 0.0026; 0.0192 0.5040 0.4974; 0.9842 0.7395 0.2606; 0.9901 0.7332 0.7291; 0.2328 0.0125 0.2521; 0.2367 0.0125 0.7499; 0.2612 0.2390 0.9984; 0.2674 0.2415 0.4995; 0.2347 0.5113 0.2492; 0.2358 0.5086 0.7522; 0.2737 0.7441 0.0009; 0.2723 0.7449 0.5021; 0.5170 0.0133 0.0005; 0.5192 0.0127 0.4993; 0.4822 0.2430 0.2491; 0.4844 0.2426 0.7500; 0.5117 0.5058 0.0015; 0.5177 0.5092 0.5023; 0.4829 0.7439 0.2531; 0.4865 0.7438 0.7506; 0.7354 0.0155 0.2475; 0.7353 0.0145 0.7455; 0.7655 0.2468 0.0013; 0.7708 0.2425 0.4988; 0.7338 0.5071 0.2545; 0.7356 0.5096 0.7534; 0.7468 0.7365 0.0124; 0.7648 0.7443 0.5036", "O": "0.1356 0.1487 0.1290; 0.1199 0.1494 0.3757; 0.1332 0.1460 0.6214; 0.1270 0.1602 0.8666; 0.0667 0.4166 0.1799; 0.1863 0.4111 0.4295; 0.0688 0.4143 0.6794; 0.1857 0.4198 0.9348; 0.1324 0.6552 0.1249; 0.1195 0.6443 0.3767; 0.1370 0.6451 0.6222; 0.1125 0.6557 0.8736; 0.0692 0.9105 0.2240; 0.1927 0.9179 0.4480; 0.0646 0.9141 0.6937; 0.2093 0.9084 0.9240; 0.3838 0.1063 0.1228; 0.3700 0.1068 0.3748; 0.3858 0.1079 0.6241; 0.3709 0.1062 0.8739; 0.3175 0.3426 0.1818; 0.4361 0.3410 0.4322; 0.3178 0.3425 0.6806; 0.4325 0.3406 0.9293; 0.3836 0.6057 0.1273; 0.3685 0.6069 0.3759; 0.3862 0.6064 0.6263; 0.3671 0.6079 0.8752; 0.3204 0.8431 0.1822; 0.4383 0.8423 0.4311; 0.3218 0.8409 0.6815; 0.4506 0.8369 0.9349; 0.6293 0.1489 0.1233; 0.6200 0.1468 0.3726; 0.6343 0.1497 0.6227; 0.6142 0.1442 0.8742; 0.5673 0.4099 0.1806; 0.6844 0.4110 0.4317; 0.5697 0.4141 0.6847; 0.6845 0.4173 0.9327; 0.6273 0.6423 0.1324; 0.6168 0.6474 0.3798; 0.6367 0.6467 0.6304; 0.6142 0.6437 0.8795; 0.5743 0.9077 0.1766; 0.6879 0.9130 0.4303; 0.5699 0.9126 0.6797; 0.7078 0.9148 0.9313; 0.8714 0.1181 0.1292; 0.8721 0.1033 0.3748; 0.8857 0.1068 0.6223; 0.8546 0.1301 0.8629; 0.8199 0.3479 0.1798; 0.9355 0.3400 0.4264; 0.8179 0.3456 0.6742; 0.9299 0.3587 0.9232; 0.8785 0.6089 0.1246; 0.8656 0.6066 0.3771; 0.8837 0.6002 0.6236; 0.8694 0.6464 0.8779; 0.8249 0.8461 0.1740; 0.9385 0.8324 0.4472; 0.8214 0.8425 0.6853"}}, "notes_on_the_results": {"doubts": ["The cell that is listed as tetragonal is so only on average. It has distorted with the cell's own period, and only 55% of the Hf and Zr that could have eight bonds keep them. An undistorted tetragonal phase would lie higher.", "In LDA, the Pbcn phase relaxed to a structure nearer to the polar phase. It ended 0.13 Å rms from the pure polar phase, with 0 atoms over 0.7 Å from its sites, and 7% of the way to the antipolar phase."]}, "run_times": ["one phase's search with PET-MAD, and its r²SCAN+rVV10 relaxations in our DFT code, 5 runs (95 atoms): 402 to 1,576 s each on 4 vCPUs (AMD EPYC).", "one phase's search with PET-MAD, and its r²SCAN+rVV10 relaxations in our DFT code, 5 runs (95 atoms): 531 to 2,092 s each on 8 vCPUs (AMD EPYC).", "tighter r²SCAN+rVV10 relaxations of the phases in our DFT code, 5 runs (95 atoms): 55 to 88 s each on 8 vCPUs (AMD EPYC, Intel Xeon).", "r²SCAN+rVV10 single points in our DFT code, with a search for lower electronic states and Bader charges (95 atoms): 694 s on 16 vCPUs (AMD EPYC).", "the phases, bands and saddle relaxed again in r²SCAN, in our DFT code, with steps from PET-MAD (95 atoms): 1,464 s on 8 vCPUs (AMD EPYC).", "tighter r²SCAN relaxations of the phases in our DFT code (95 atoms): 396 s on 8 vCPUs (Intel Xeon).", "r²SCAN single points in our DFT code, with a search for lower electronic states (95 atoms): 387 s on 16 vCPUs (AMD EPYC).", "the phases, bands and saddle relaxed again in PBEsol, in our DFT code, with steps from PET-MAD (95 atoms): 973 s on 8 vCPUs (AMD EPYC).", "tighter PBEsol relaxations of the phases in our DFT code (95 atoms): 390 s on 8 vCPUs (Intel Xeon).", "PBEsol single points in our DFT code, with a search for lower electronic states (95 atoms): 93 s on 16 vCPUs (AMD EPYC).", "the phases, bands and saddle relaxed again in LDA, in our DFT code, with steps from PET-MAD (95 atoms): 1,927 s on 8 vCPUs (AMD EPYC).", "tighter LDA relaxations of the phases in our DFT code (95 atoms): 140 s on 8 vCPUs (AMD EPYC).", "LDA single points in our DFT code, with a search for lower electronic states (95 atoms): 75 s on 16 vCPUs (AMD EPYC).", "HSE06 single points in our DFT code, with a search for lower electronic states (95 atoms): 88 s on one H200.", "r²SCAN+rVV10 single points in our DFT code, with a search for lower electronic states (95 atoms): 191 s on 16 vCPUs (Intel Xeon).", "HSE06 single points in our DFT code, with a search for lower electronic states (95 atoms): 81 s on one H100."]}